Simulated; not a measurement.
{"film": "amorphous In–Ga–Zn oxide (In:Ga:Zn = 2:1:3)", "defect": "one added H", "method": "Plane-wave PAW DFT in VASP 6.6.1, with the potentials In_d, Ga_d_GW, Zn, O and H, at 450 eV, in a periodic amorphous cell of about 72 metal atoms, made self-consistent at the one k-point (¼, ¼, ¼). Each run begins with a rough one in PBEsol, which in a charged cell gives a BRMIX warning, as it starts from neutral atoms. Every run is a single point at a structure that r²SCAN relaxed in our DFT code, in a cell that a learned potential had quenched. A defect's structure is a minimum from a search about one site. It needn't be the lowest there, nor its charge the stable one. The cell has one defect for about 100 O, and a uniform background cancels any charge. Its O are matched to the perfect film's by the least movement, which also names any vacant site, and a distance from the defect is from the nearest of that site and its H. r²SCAN and LAK are meta-GGAs, and HSE06 is a screened hybrid. A shift is a core electron's binding energy, as XPS sees it, less its element's mean in the perfect cell. An initial-state shift has no hole, and is that of the depth of r²SCAN's 1s level, for the metals too. A shift with the hole comes from the cost in total energy of taking an electron from one atom's O 1s, In 3d, Ga 2p or Zn 2p shell and out of the cell, while the valence electrons relax, without spin, and the atoms and the other core electrons are held. That cost less the 1s level's depth is set against its mean over eight O, or two atoms of that metal, drawn at random from the perfect cell, and the difference is added to the initial-state shift. A defect's cell is aligned with the perfect one on the levels of the half of the atoms that lie furthest from the defect. The atoms described are any hydroxyl's O, the nearest metal to any H on metal and, where electrons are trapped, the nearby metal or pair of metals whose spheres gain most s electrons in r²SCAN. Beside an H, those must also match the metals that hold the electrons in our DFT code. If that leaves no O or no metal, the most changed one is added, which is that within 4 Å whose 1s level the defect moves most, up or down. In, Ga and Zn count as bonded to O within 2.65, 2.35 and 2.5 Å, and to H within 2.45, 2.2 and 2.25, and H to O within 1.3.", "film's_making": "The film is modelled by 7 cubic, periodic and stoichiometric cells of 162 atoms, with no surface and no hydrogen of their own. A learned potential cooled each from a melt, at 10 K/ps from 1,900 to 700 K, at no pressure. 3 more of this film's cells were dropped for beginning to crystallise. r²SCAN relaxed the cells to zero pressure, though a cube keeps a shear stress of about 1 GPa, and aged them: it put a vacancy (neutral, and +2) or a proton at each O, or a hydride beside each metal atom, relaxed, undid that and relaxed again, and kept any form that was over 0.04 eV lower with no O–O or metal–metal bond. A wider search can still find lower ones. A sputtered or ALD film isn't made so, and its structure may differ.", "known_errors": "An initial-state shift can have the wrong sign beside a defect: in our first 450 or so defects, r²SCAN's hole added 0.4 to 1.0 eV at a hydroxyl, and took 0.3 to 1.0 eV from a metal with trapped electrons, 0.2 ± 0.1 from a hydride's metal and 0.1 ± 0.2 from an O beside a vacancy. Beside a charged defect that was alone, with no free carriers, the shifts would be roughly 0.2 eV higher for each positive charge and lower for each negative one, which can be 100% of them, and that isn't added. The few drawn atoms leave the zero of the shifts with a hole unsure by about 0.04 eV, or 8% of a shift of 0.5 eV. In five defects' cells, a cutoff of 600 eV or four k-points moved r²SCAN's shifts by at most 0.01 eV, or 2% of their mean size. Between gases, such shifts were within about 5% of those of PySCF with all electrons, though each metal had only two or three gases. No larger cell was tried, and no second code has repeated a film.", "lab_check": "Against hydroxyls' measured O 1s shifts in eight crystalline hydroxides and oxyhydroxides, r²SCAN's were 14% (0.16 eV) off on average, mostly too small, which passes our bar of 25%. LAK's and HSE06's were 12% off. In amorphous InGaZnO₄, ZnGa₂O₄ and ZnAl₂O₄, seven separations of O 1s from a metal's line, less the same in that metal's own oxide, were 92% (0.23 eV) off in r²SCAN, which misses that bar, though the sources themselves scatter by 0.1 to 0.3 eV. The shifts of metal–metal bonds in GaSe and InSe had the right sign and were 33% too small, but are too few for a test. No shift at a vacancy or a hydride was checked.", "series": "XPS shifts: added H atoms in amorphous In–Ga–Zn oxide (In:Ga:Zn = 2:1:3)", "cell": {"name": "cell 1, site 152", "atoms_with_no_defect": "In24 Ga12 Zn36 O90", "side_Å": 12.56, "film's_density_g/cm³": 6.06}, "charge": "+1", "hydrogen_is": "a hydroxyl", "atoms_within_4_Å_of_the_defect_or_described_below,_by_their_numbers_in_this_cell,_xyz_in_Å": "H 162: 0.00 0.00 0.00; O 129: -0.50 -0.77 0.33; O 111: 0.19 1.02 -1.47; Zn 39: 1.00 2.10 -0.04; In 23: -0.86 -1.23 -1.80; Zn 56: -2.16 0.00 1.15; Ga 25: 0.22 -1.58 2.24; O 90: 1.93 -1.47 1.40; O 152: 1.23 -1.51 -2.15; Zn 61: 2.36 -1.76 -0.51; O 135: 2.70 1.44 0.70; Zn 52: 1.34 0.32 -2.88; O 76: -1.35 -0.81 2.84; O 132: -2.84 1.59 0.42; Ga 27: 2.64 0.15 1.97; O 73: 0.18 3.02 1.44; O 116: -2.90 -0.76 -1.83; O 138: 1.40 0.53 3.28; Zn 58: -2.75 1.82 -1.58; O 136: -0.69 -3.23 1.81; Zn 43: -1.71 3.25 0.85; O 102: -0.62 -3.38 -1.63; In 16: -0.06 2.88 -2.67; O 81: -1.59 3.45 -1.04; Zn 57: 0.46 2.25 3.23", "about_this_form": ["A wider search in r²SCAN has since found a lower form at this site and charge."], "atoms": [{"line": "O 1s of atom 129", "is": "a hydroxyl's O", "neighbours_(and_how_many_O_each_metal_has)": "Zn at 2.01 Å (4 O), Ga at 2.19 Å (5 O), In at 2.21 Å (6 O); H at 0.980 Å", "from_the_defect_Å": 0.98, "in_the_perfect_film": "Ga at 1.92 Å (5 O), Zn at 1.94 Å (4 O), In at 2.10 Å (6 O)", "moved_from_there_Å": 0.29, "initial-state_shift_in_r²SCAN_eV": 0.98, "of_which_the_change_from_the_perfect_film_eV": 1.5, "shift_with_the_hole_eV": {"r²SCAN": 1.66, "LAK": 1.8, "HSE06": 1.7}}, {"line": "In 3d of atom 23", "is": "the most changed metal within 4 Å", "neighbours": "O at 2.10, 2.14, 2.17, 2.21, 2.29 and 2.51 Å; nearest metal Zn at 2.90 Å", "from_the_defect_Å": 2.34, "in_the_perfect_film": "O at 2.10, 2.13, 2.16, 2.23, 2.25 and 2.61 Å; nearest metal Zn at 2.86 Å", "moved_from_there_Å": 0.38, "initial-state_shift_in_r²SCAN_eV": 0.4, "of_which_the_change_from_the_perfect_film_eV": 0.39, "shift_with_the_hole_eV": {"r²SCAN": 0.38, "LAK": 0.39, "HSE06": 0.42}}], "other_atoms_within_4_Å": {"columns": "the atom (and its neighbours), its distance from the defect in Å, its initial-state shift in r²SCAN, and the change in that from the perfect film, in eV", "rows": ["O 111 (In2Zn2) 1.81 0.01 0.30", "Zn 39 (4 O) 2.33 -0.07 0.18", "Zn 56 (4 O) 2.45 0.14 0.36", "Ga 25 (5 O) 2.75 0.28 0.37", "O 90 (Ga2Zn2) 2.80 0.82 0.25", "O 152 (In2Zn2) 2.90 0.13 0.17", "Zn 61 (4 O) 2.99 0.15 0.10", "O 135 (Ga2Zn) 3.14 0.52 0.12", "Zn 52 (4 O) 3.19 0.14 0.24", "O 76 (GaZn3) 3.25 0.14 0.41", "O 132 (InZn3) 3.28 -0.02 0.26", "Ga 27 (4 O) 3.30 0.28 0.09", "O 73 (InZn3) 3.35 0.13 0.14", "O 116 (In2Zn, was In2Zn2) 3.52 0.15 0.07", "O 138 (InGaZn) 3.61 0.51 0.12", "Zn 58 (4 O, was 5 O) 3.66 -0.18 0.07", "O 136 (In2GaZn) 3.76 0.53 0.05", "Zn 43 (4 O, was 5 O) 3.77 -0.37 0.05", "O 102 (In4) 3.81 0.28 0.11", "In 16 (7 O) 3.92 -0.09 0.16", "O 81 (InZn3) 3.94 -0.54 0.18", "Zn 57 (4 O) 3.96 0.04 0.02"]}, "initial-state_shifts_in_r²SCAN_of_the_cell's_89_O_other_than_a_hydroxyl's": {"mean_change_from_the_perfect_film_of_the_12_within_4_Å_eV": 0.18, "greatest_eV": {"here": 0.82, "at_the_same_sites_in_the_perfect_film": 0.59}, "number_over_+0.8_eV": {"here": 1, "at_the_same_sites_in_the_perfect_film": 0}}, "rough_addition_to_the_shifts_beside_the_defect_if_it_were_alone,_with_no_background_or_free_carriers,_as_a_point_charge_in_the_film's_calculated_static_permittivity_eV": 0.18, "mean_seconds_for_one_hole_on_16_vCPUs,_with_the_last_two_starting_from_r²SCAN's_orbitals": {"the start in PBEsol": 324, "r²SCAN": 566, "LAK": 695, "HSE06": 3499}, "run_times": ["r²SCAN ground state, with core levels and field gradients, in VASP, 2 runs (162 to 163 atoms): 709 to 735 s each on 16 vCPUs (AMD EPYC).", "single points with a core hole in r²SCAN, then LAK, then HSE06, in VASP, 2 runs (163 atoms): 4,795 to 5,376 s each on 16 vCPUs (AMD EPYC).", "LAK ground state, with core levels and field gradients, in VASP (163 atoms): 879 s on 16 vCPUs (AMD EPYC).", "HSE06 ground state, with core levels and field gradients, in VASP (163 atoms): 2,655 s on 16 vCPUs (Intel Xeon)."]}